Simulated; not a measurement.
{"formula": "Sr3BiO3Cl3", "space_group": "Pnma", "property": "phonon spectrum", "method": {"name": "harmonic phonons by finite displacements in r²SCAN", "program": "The DFT code for the forces and phonopy 4.13 for the interpolation, with our own scripts for the force constants and sums", "known_error": "In our tests of r²SCAN on insulators without moments, the highest optical frequency at Γ, without any longitudinal shift, was typically 1.3% from the measured one (91 crystals) and the entropy at 298 K 1.2% (62), with nine in ten within about 6 and 4%, but one soft polar mode was 30% too low."}, "notes": ["The force constants are from frozen waves at 8 distinct wavevectors, on a superlattice that is at least 13 Å across.", "The LO–TO splitting is from Born charges and ε∞ found by perturbation theory with r²SCAN.", "The optical frequencies at Γ are without the shift of the longitudinal modes.", "The sums over the modes are given whether or not the crystal survives to each temperature, and leave out anharmonicity and thermal expansion.", "An instability between the calculated wavevectors could be missed, as could a weak one to a uniform strain.", "The Debye temperature is that of a Debye spectrum with the same mean frequency, and can lie far from the usual one, which rests on the sound waves.", "The dispersion's lines are in the reciprocal axes of the conventional cell, and run from Γ up to the wave that doubles the primitive cell. A point with * is interpolated, which is least sure for the lowest branches, and can make a real mode imaginary. At ζ = 0 the longitudinal modes have their shift for that direction. Only the lowest and the highest modes are listed, and … stands for the rest.", "Wavevectors q are in the reciprocal axes of the conventional cell.", "The vibrations are calculated without spin–orbit coupling, which can shift them with such heavy atoms.", "The remaining notes are on the crystal's structure and ground state.", "With spin–orbit coupling a gap in r²SCAN is usually too narrow, so it needn't be nearer the real one than the gap without."], "caution": "The crystal's structure or ground state is in some doubt; see the notes after the results.", "values": {"has_imaginary_modes": false, "highest_frequency_cm-1": 622, "optical_frequencies_at_gamma_cm-1": [29, 40, 46, 49, 59, 60, 61, 65, 66, 67, 67, 68, 72, 72, 76, 78, 80, 80, 84, 86, 90, 95, 96, 96, 98, 98, 99, 104, 105, 107, 108, 110, 110, 111, 114, 116, 118, 120, 120, 121, 122, 126, 126, 130, 130, 130, 130, 135, 139, 142, 142, 143, 144, 149, 150, 151, 151, 152, 154, 154, 154, 164, 166, 170, 172, 172, 175, 176, 177, 179, 182, 187, 190, 192, 194, 194, 194, 199, 207, 229, 229, 233, 233, 245, 246, 254, 256, 261, 264, 296, 296, 299, 302, 348, 350, 351, 355, 356, 357, 364, 368, 384, 387, 390, 408, 513, 514, 534, 535, 538, 543, 547, 557, 603, 609, 617, 621], "highest_longitudinal_frequency_at_gamma_cm-1": 622, "frequencies_at_zone_boundary_cm-1": {"q = (0, 0, 1/2)": [21, 21, 23, 23, 36, 36, 55, 55, 61, 61, 63, 63, 66, 66, 68, 68, 77, 77, 80, 80, 87, 87, 88, 88, 94, 94, 95, 95, 103, 103, 104, 104, 104, 104, 110, 110, 113, 113, 113, 113, 120, 120, 120, 120, 127, 127, 132, 132, 135, 135, 137, 137, 141, 141, 144, 144, 151, 151, 152, 152, 155, 155, 157, 157, 169, 169, 170, 170, 173, 173, 176, 176, 183, 183, 184, 184, 192, 192, 195, 195, 217, 217, 230, 230, 233, 233, 245, 245, 257, 257, 263, 263, 296, 296, 300, 300, 350, 350, 352, 352, 361, 361, 368, 368, 386, 386, 408, 408, 513, 513, 534, 534, 544, 544, 550, 550, 612, 612, 621, 621], "q = (0, 1/2, 0)": [25, 25, 26, 26, 46, 46, 52, 52, 54, 54, 60, 60, 68, 68, 78, 78, 78, 78, 85, 85, 89, 89, 91, 91, 92, 92, 96, 96, 97, 97, 100, 100, 105, 105, 109, 109, 112, 112, 116, 116, 121, 121, 122, 122, 128, 128, 130, 130, 131, 131, 139, 139, 139, 139, 144, 144, 146, 146, 148, 148, 157, 157, 159, 159, 166, 166, 170, 170, 177, 177, 178, 178, 184, 184, 187, 187, 193, 193, 196, 196, 200, 200, 229, 229, 239, 239, 240, 240, 259, 259, 259, 259, 299, 299, 306, 306, 352, 352, 357, 357, 362, 362, 373, 373, 388, 388, 394, 394, 528, 528, 537, 537, 538, 538, 565, 565, 606, 606, 619, 619], "q = (1/2, 0, 0)": [27, 27, 43, 43, 47, 47, 54, 54, 56, 56, 63, 63, 66, 66, 72, 72, 77, 77, 78, 78, 82, 82, 85, 85, 92, 92, 94, 94, 97, 97, 104, 104, 106, 106, 108, 108, 115, 115, 118, 118, 121, 121, 124, 124, 128, 128, 134, 134, 136, 136, 138, 138, 149, 149, 151, 151, 153, 153, 155, 155, 160, 160, 162, 162, 163, 163, 170, 170, 177, 177, 179, 179, 182, 182, 182, 182, 193, 193, 199, 199, 208, 208, 212, 212, 233, 233, 244, 244, 263, 263, 267, 267, 297, 297, 299, 299, 351, 351, 353, 353, 357, 357, 357, 357, 395, 395, 413, 413, 515, 515, 540, 540, 543, 543, 560, 560, 612, 612, 616, 616], "q = (0, 1/2, 1/2)": [27, 27, 30, 30, 44, 44, 46, 46, 56, 56, 65, 65, 71, 71, 73, 73, 80, 80, 85, 85, 86, 86, 91, 91, 94, 94, 98, 98, 99, 99, 100, 100, 101, 101, 108, 108, 110, 110, 116, 116, 117, 117, 122, 122, 125, 125, 128, 128, 135, 135, 141, 141, 141, 141, 144, 144, 146, 146, 149, 149, 155, 155, 161, 161, 161, 161, 177, 177, 177, 177, 179, 179, 180, 180, 185, 185, 190, 190, 195, 195, 209, 209, 229, 229, 239, 239, 240, 240, 259, 259, 259, 259, 301, 301, 303, 303, 353, 353, 354, 354, 362, 362, 374, 374, 392, 392, 393, 393, 531, 531, 538, 538, 539, 539, 546, 546, 612, 612, 619, 619], "q = (1/2, 0, 1/2)": [28, 28, 47, 47, 47, 47, 50, 50, 61, 61, 62, 62, 65, 65, 74, 74, 74, 74, 79, 79, 82, 82, 83, 83, 95, 95, 96, 96, 97, 97, 98, 98, 107, 107, 108, 108, 111, 111, 112, 112, 126, 126, 131, 131, 133, 133, 134, 134, 135, 135, 138, 138, 140, 140, 149, 149, 151, 151, 154, 154, 162, 162, 164, 164, 168, 168, 170, 170, 178, 178, 179, 179, 180, 180, 181, 181, 193, 193, 199, 199, 210, 210, 210, 210, 233, 233, 244, 244, 263, 263, 267, 267, 297, 297, 298, 298, 351, 351, 354, 354, 356, 356, 357, 357, 396, 396, 412, 412, 515, 515, 540, 540, 544, 544, 557, 557, 613, 613, 615, 615], "q = (1/2, 1/2, 1/2)": [45, 45, 45, 45, 52, 52, 52, 52, 59, 59, 59, 59, 64, 64, 64, 64, 77, 77, 77, 77, 84, 84, 84, 84, 93, 93, 93, 93, 103, 103, 103, 103, 110, 110, 110, 110, 111, 111, 111, 111, 127, 127, 127, 127, 132, 132, 132, 132, 134, 134, 134, 134, 145, 145, 145, 145, 153, 153, 153, 153, 158, 158, 158, 158, 170, 170, 170, 170, 178, 178, 178, 178, 183, 183, 183, 183, 196, 196, 196, 196, 209, 209, 209, 209, 239, 239, 239, 239, 264, 264, 264, 264, 299, 299, 299, 299, 354, 354, 354, 354, 357, 357, 357, 357, 403, 403, 403, 403, 531, 531, 531, 531, 550, 550, 550, 550, 613, 613, 613, 613], "q = (1/2, 1/2, 0)": [45, 45, 45, 45, 49, 49, 49, 49, 56, 56, 56, 56, 65, 65, 65, 65, 80, 80, 80, 80, 84, 84, 84, 84, 92, 92, 92, 92, 101, 101, 101, 101, 110, 110, 110, 110, 118, 118, 118, 118, 121, 121, 121, 121, 132, 132, 132, 132, 138, 138, 138, 138, 144, 144, 144, 144, 152, 152, 152, 152, 159, 159, 159, 159, 170, 170, 170, 170, 177, 177, 177, 177, 183, 183, 183, 183, 196, 196, 196, 196, 209, 209, 209, 209, 239, 239, 239, 239, 265, 265, 265, 265, 299, 299, 299, 299, 353, 353, 353, 353, 358, 358, 358, 358, 403, 403, 403, 403, 530, 530, 530, 530, 551, 551, 551, 551, 613, 613, 613, 613]}, "dispersion_cm-1": {"(ζ, 0, 0)": {"ζ = 0": [0, 0, 0, 29, 40, 46, 49, 59, 61, 61, 65, 66, 67, 67, 68, 72, 72, "…", 585, 603, 609, 617, 622], "ζ = 1/4*": [18, 21, 35, 45, 48, 48, 54, 55, 57, 60, 64, 66, 67, 67, 68, 71, "…", 575, 606, 610, 618, 618], "ζ = 1/2": [27, 27, 43, 43, 47, 47, 54, 54, 56, 56, 63, 63, 66, 66, 72, 72, 77, 77, 78, 78, 82, 82, 85, 85, 92, 92, 94, 94, 97, 97, "…", 540, 540, 543, 543, 560, 560, 612, 612, 616, 616]}, "(0, ζ, 0)": {"ζ = 0": [0, 0, 0, 29, 40, 46, 49, 60, 61, 61, 65, 66, 67, 67, 68, 72, 72, "…", 568, 603, 609, 617, 621], "ζ = 1/4*": [12, 13, 30, 35, 40, 41, 43, 56, 61, 61, 62, 64, 64, 70, 72, "…", 567, 604, 608, 618, 621], "ζ = 1/2": [25, 25, 26, 26, 46, 46, 52, 52, 54, 54, 60, 60, 68, 68, 78, 78, 78, 78, 85, 85, 89, 89, 91, 91, 92, 92, 96, 96, 97, 97, "…", 537, 537, 538, 538, 565, 565, 606, 606, 619, 619]}, "(0, 0, ζ)": {"ζ = 0": [0, 0, 0, 29, 40, 46, 49, 59, 61, 61, 65, 66, 67, 67, 68, 72, 72, "…", 557, 609, 617, 618, 621], "ζ = 1/4*": [11, 12, 19, 27, 34, 46, 50, 59, 60, 61, 64, 64, 66, 67, 67, "…", 555, 610, 615, 620, 621], "ζ = 1/2": [21, 21, 23, 23, 36, 36, 55, 55, 61, 61, 63, 63, 66, 66, 69, 69, 77, 77, 80, 80, 87, 87, 88, 88, 94, 94, 95, 95, 103, 103, "…", 535, 535, 544, 544, 550, 550, 612, 612, 621, 621]}}, "density_of_states": {"bin_width_cm-1": 40, "percent_of_modes": [3, 14, 18, 18, 15, 5, 5, 3, 5, 3, 1, 0, 1, 6, 0, 3]}, "mean_frequency_cm-1": 206, "mean_frequency_by_element_cm-1": {"Sr": 127, "Bi": 113, "O": 383, "Cl": 139}, "debye_temperature_of_the_mean_frequency_K": 395, "widest_gap_cm-1": 85, "branch_groups": [{"branches": 88, "range_cm-1": [0, 246], "kinetic_energy_percent": {"Cl": 41, "Sr": 40, "Bi": 13}}, {"branches": 4, "range_cm-1": [254, 285], "kinetic_energy_percent": {"O": 90}}, {"branches": 4, "range_cm-1": [296, 322], "kinetic_energy_percent": {"O": 93}}, {"branches": 8, "range_cm-1": [348, 375], "kinetic_energy_percent": {"O": 94}}, {"branches": 4, "range_cm-1": [384, 428], "kinetic_energy_percent": {"O": 93}}, {"branches": 8, "range_cm-1": [513, 585], "kinetic_energy_percent": {"O": 95}}, {"branches": 4, "range_cm-1": [603, 622], "kinetic_energy_percent": {"O": 95}}], "zero_point_energy_meV_per_atom": 38.3, "vibrational_free_energy_meV_per_atom": {"50 K": 38, "100 K": 33, "200 K": 14, "298 K": -15, "600 K": -146, "1000 K": -378}, "vibrational_entropy_J_per_K_mol_atoms": {"50 K": 4.3, "100 K": 12.0, "200 K": 24.2, "298 K": 32.7, "600 K": 49.1, "1000 K": 61.6}, "isochoric_heat_capacity_J_per_K_mol_atoms": {"50 K": 7.6, "100 K": 14.6, "200 K": 20.2, "298 K": 22.4, "600 K": 24.2, "1000 K": 24.7}, "isochoric_specific_heat_at_298_K_J_per_g_K": 0.357, "mean_on_site_force_constant_N_per_m": {"Sr": 101, "Bi": 317, "O": 158, "Cl": 46}, "rms_displacement_along_one_axis_at_298_K_Å": {"Sr": 0.114, "Bi": 0.101, "O": 0.112, "Cl": 0.141}, "rms_displacement_along_one_axis_at_0_K_Å": {"Sr": 0.044, "Bi": 0.034, "O": 0.06, "Cl": 0.064}, "rms_displacement_by_axis_at_298_K_Å": {"Sr": {"a": 0.109, "b": 0.11, "c": 0.123}, "Bi": {"a": 0.101, "b": 0.103, "c": 0.1}, "O": {"a": 0.105, "b": 0.102, "c": 0.127}, "Cl": {"a": 0.141, "b": 0.146, "c": 0.136}}}, "structure": {"cell": {"a": 6.696, "b": 11.484, "c": 11.662}, "sites": [["Sr", "4c", 0.1533, 0.25, 0.0306], ["Sr", "8d", 0.1685, 0.0704, 0.3907], ["Bi", "4c", 0.0979, 0.25, 0.6302], ["O", "4c", 0.2927, 0.25, 0.4925], ["O", "8d", 0.0773, 0.624, 0.4501], ["Cl", "4c", 0.4154, 0.25, 0.2301], ["Cl", "8d", 0.0994, 0.5061, 0.1431]], "relaxed_in": "r²SCAN", "starting_structure": "a calculated one from the Materials Project"}, "ground_state": {"method": "r²SCAN", "program": "dft", "energy_above_hull_meV_per_atom": 0, "magnetic_order": "none"}, "notes_on_the_results": {"notes": ["The zone's boundary is listed only where a wave doubles the cell. The softest mode there has 41% of its kinetic energy on Sr, 39% on Bi and 13% on Cl, and moves the atoms mostly along b.", "The remaining notes are on the crystal's structure and ground state.", "The ground state's band edges weren't searched for again with spin–orbit coupling, so its gap with that may be too wide.", "Without spin–orbit coupling, a wide gap in r²SCAN of an oxide of Bi is typically within about 10% of the measured edge of absorption."]}, "run_times": {"this_property": ["r²SCAN single point (40 atoms, 16 k-points): 57 s on 4 vCPUs (AMD EPYC).", "r²SCAN single point, 146 runs: from 13 s (40 atoms, 16 k-points) to 1.8 min (80 atoms, 8 k-points) on 16 vCPUs, summing to 1.7 h.", "r²SCAN DFPT permittivity and Born charges with their ground state (40 atoms, 12 k-points, further k-points of its own for the field's response): 45 s on 16 vCPUs (AMD EPYC).", "phonopy, phonon spectrum and thermal properties from given force constants (40 atoms): 6 s on 4 vCPUs (AMD EPYC).", "phonopy, phonon density of states from given force constants (40 atoms): 2 s on 4 vCPUs (AMD EPYC).", "phonopy, phonon dispersion from given force constants (40 atoms): 2 s on 4 vCPUs (AMD EPYC).", "Together these used 28 vCPU-hours."]}}